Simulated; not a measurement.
{"title": "Selective deposition: the packing of a layer of AcOH [acetic acid] on bare TiN(100)", "series": [{"series": "Selective deposition: a layer of AcOH [acetic acid] on each surface", "what_changes": "the surface"}, {"series": "Selective deposition: a layer of each inhibitor on bare TiN(100)", "what_changes": "the inhibitor"}], "layer": "a layer of C₂H₃O₂ from AcOH, held by O–Ti bonds", "equation": "AcOH → C₂H₃O₂* + ½ H₂", "notation": "A star marks what is bound to the surface.", "method": {"slab": "The slab was cut from the bulk crystal, with 4 atomic layers. The lowest 2 are held at the bulk's places. Its pattern was then repeated in a wider cell. For this record DFT relaxed all but the 80 held atoms of the slab's 160 (Ti₈₀N₈₀), in a periodic cell of 13.36 by 13.36 Å at 90° (1.78 nm²) that is 25 Å high.", "dft": "Plane-wave PAW DFT, with a cutoff of 540 eV (around which the plane waves fade out), a 2×2 mesh of k-points shifted from Γ by 0.5 and 0.5 of a step, Gaussian smearing of 0.2 eV and a dipole correction. Each gas is one molecule in a box, at the same cutoff. Structures were converged on r²SCAN+rVV10's own forces, nearly always to 0.04 eV/Å, and to 0.1 unless a doubt says otherwise, by our optimiser, in which a learned potential only chooses the next point. Each energy is then a single point with a search for lower electronic states, magnetic ones included. The values in optB88-vdW, rev-vdW-DF2 and RPBE are such single points on r²SCAN+rVV10's structures, and not those methods' own minima or saddles. RPBE has no dispersion term, so can put a state that dispersion binds, as it does a large adsorbed molecule, far too high.", "form": "Its form is the product of a first reaction on the clean face: scission of its O–H bond at the face's N. Our rule on r²SCAN+rVV10's rates picked it as the likeliest to last, of the forms that were calculated. The hydrogen that it leaves on the face is taken to go as H₂, with no barrier calculated. The fragment may well go on to lose more, which this layer leaves out.", "search": "Molecules were added one at a time, from 1047 starts in all, which the potential PET-MAD (PET-MAD-S 1.6, learned from r²SCAN without spin), with D3(BJ) added, relaxed and ranked. The molecules could change their sites, and evenly spaced starts were tried too. The best were also annealed from 450 K with a second learned potential. At each listed coverage DFT took a few steps from the best few of each search, and relaxed the lowest. A lower packing may exist.", "lower_forms": "In r²SCAN+rVV10, a start from the packing of an inhibitor with other tails found the cell with 11 molecules 0.72 eV lower. DFT relaxed each such form, in which molecules or protons have moved, and perhaps some of the face's own atoms and bonds. The energies below are the lowest forms', but the structures, their other properties and the run times are the first search's."}, "known_errors": ["This method's transition states missed our check against measurements: r²SCAN+rVV10 put 18 of 19, mostly of small molecules on silicon and metals, lower against the gas than experiments do, and was off by 0.38 eV on average (76% of their mean size, or 3.7 decades in a rate at 250 °C), and rev-vdW-DF2 by 0.30 eV (59%). A second check judged r²SCAN+rVV10's mean errors by pass marks that we fixed beforehand. Its measurements are mostly of small molecules, and its desorptions mostly of weakly bound ones, near 200 K. The 55 free-energy barriers to desorption from metals were 22% off, mostly too high, which passes, but is no better than guessing one value for all (rev-vdW-DF2 was 30% off, mostly too low, and misses). Without Au and Ag r²SCAN+rVV10's error is 32%, which would miss. The 31 on bare oxides and graphite were 18% off, which passes (rev-vdW-DF2 was 29% off, and misses). The 20 prefactors of desorption were 1.5 decades off, mostly too high, which only just passes, but is no better than guessing one value for all. The 16 free-energy barriers to a first reaction on metals were 26% off, mostly too low, which misses (rev-vdW-DF2 was 26% off, mostly too low, and misses). The 14 free-energy barriers to a layer's decomposition on metals were 51% off, mostly too high, which misses, and is no better than guessing one value for all (rev-vdW-DF2 was 50% off, and misses). The worst was four times too high, in a perfect layer that left its fragments no free site, and 3 more layers gave no value. The 10 chances that a precursor reacts at a collision were 4.2 decades off, too high in 8, which misses, and is no better than guessing one value for all (rev-vdW-DF2 was 4.0 decades off, too high in 8, and misses). About half of those references are our estimates from the dose that saturates a face, whereas the calculation is for its best site. The 12 chances that H₂ or CH₄ reacts at a collision with a metal were 1.6 decades off, too high in 12, which passes (rev-vdW-DF2 was 1.0 decades off, too high in 10, and passes). The 43 full layers' densities were 27% off, which misses. On metals the outcome was right for 42 of 43 molecules that react on heating, and 18 of 27 that leave whole, which misses. Another 5 of its slowest cases hadn't ended. No rate was checked for a precursor of Mo, Ru or Hf, on a native oxide, or for any precursor on a layer.", "Of 30 random early layers that were searched again, twice as hard and from another seed, 28 (nine on conductors) were compared in r²SCAN+rVV10, as the other two had since been given another form. The full layer's count changed in 10 (36%), by one molecule in seven and by two in three, so its density is rough. At the same coverage the mean energy of adding moved by 0.05 eV on average (4% of its mean size), either way. The first molecule's moved by over 0.1 eV in five, and by 0.69 eV (32%) at most.", "Every molecule takes one form, that of the first on the clean face, and counts only if it lies about as close to the face as that. Later reactions, such as further bonds to the face or cross-links, are left out, as are the barriers to adding each molecule. The cell holds a whole number of molecules, so the density comes in steps of 0.56 per nm². A real layer has disorder and gaps that so small a cell can't show.", "Energies are electronic ones, extrapolated to no smearing, with no zero-point, thermal or entropy terms and no spin–orbit coupling. They hold for this slab and coverage, and the slab's size wasn't varied for this case.", "These are calculated steps on ideal slabs, and no forecast of whether or where a film grows, even where the methods agree. A rule that we built on such steps called 22 of 50 published cases of selective deposition rightly (44%), where always saying “no selectivity” gets 25."], "coverages": {"about": "An energy of adding is the equation's, for each molecule that was added since the row before, and is negative where that is favourable. Heights are those of each molecule's top atom above the clean face's four highest heavy atoms. The hidden share and the widest opening (a circle's diameter) are of the molecules' van der Waals spheres, seen from straight above. The spacing is the mean distance to the nearest molecule's foot. Charges are Bader's, for each molecule's largest fragment. All but the energies are r²SCAN+rVV10's.", "in_order": [{"molecules": 0, "per_nm2": 0.0, "dipole_e_Å": -0.25, "work_function_eV": 2.81}, {"molecules": 1, "per_nm2": 0.6, "energy_of_adding_eV": {"r²SCAN+rVV10": -2.52, "rev-vdW-DF2": -2.22, "optB88-vdW": -2.38, "RPBE": -1.5}, "bonds_to_the_face": {"O–Ti": {"for_each_molecule": 2.0, "mean_Å": 2.09}}, "heights_Å": [4.5], "spacing_Å": 13.4, "hidden_share": 0.09, "widest_opening_Å": 13.8, "charge_e": -0.75, "dipole_e_Å": -0.29, "work_function_eV": 2.84}, {"molecules": 2, "per_nm2": 1.1, "bonds_to_the_face": {"O–Ti": {"for_each_molecule": 2.0, "mean_Å": 2.08}}, "heights_Å": [4.5, 4.5], "spacing_Å": 4.2, "hidden_share": 0.18, "widest_opening_Å": 11.8, "charge_e": -0.74, "dipole_e_Å": -0.31, "work_function_eV": 2.85}, {"molecules": 3, "per_nm2": 1.7, "bonds_to_the_face": {"O–Ti": {"for_each_molecule": 2.0, "mean_Å": 2.08}}, "heights_Å": [4.5, 4.5, 4.6], "spacing_Å": 4.4, "hidden_share": 0.26, "widest_opening_Å": 10.7, "charge_e": -0.73, "dipole_e_Å": -0.34, "work_function_eV": 2.87}, {"molecules": 4, "per_nm2": 2.2, "bonds_to_the_face": {"O–Ti": {"for_each_molecule": 2.0, "mean_Å": 2.07}}, "heights_Å": [4.5, 4.5, 4.5, 4.6], "spacing_Å": 4.2, "hidden_share": 0.35, "widest_opening_Å": 7.6, "charge_e": -0.72, "dipole_e_Å": -0.35, "work_function_eV": 2.88}, {"molecules": 6, "per_nm2": 3.4, "bonds_to_the_face": {"O–Ti": {"for_each_molecule": 2.0, "mean_Å": 2.06}}, "heights_Å": [4.5, 4.5, 4.5, 4.5, 4.5, 4.5], "spacing_Å": 4.2, "hidden_share": 0.53, "widest_opening_Å": 6.3, "charge_e": -0.71, "dipole_e_Å": -0.36, "work_function_eV": 2.87}, {"molecules": 7, "per_nm2": 3.9, "bonds_to_the_face": {"O–Ti": {"for_each_molecule": 2.0, "mean_Å": 2.06}}, "heights_Å": [4.5, 4.5, 4.5, 4.5, 4.5, 4.5, 4.5], "spacing_Å": 4.2, "hidden_share": 0.62, "widest_opening_Å": 5.0, "charge_e": -0.71, "dipole_e_Å": -0.36, "work_function_eV": 2.87}, {"molecules": 8, "per_nm2": 4.5, "bonds_to_the_face": {"O–Ti": {"for_each_molecule": 2.0, "mean_Å": 2.06}}, "heights_Å": [4.5, 4.5, 4.5, 4.5, 4.5, 4.5, 4.5, 4.5], "spacing_Å": 4.2, "hidden_share": 0.7, "widest_opening_Å": 4.5, "charge_e": -0.7, "dipole_e_Å": -0.35, "work_function_eV": 2.85}, {"molecules": 9, "per_nm2": 5.0, "bonds_to_the_face": {"O–Ti": {"for_each_molecule": 2.0, "mean_Å": 2.05}}, "heights_Å": [4.5, 4.5, 4.5, 4.5, 4.5, 4.5, 4.5, 4.5, 4.5], "spacing_Å": 3.5, "hidden_share": 0.78, "widest_opening_Å": 4.1, "charge_e": -0.7, "dipole_e_Å": -0.34, "work_function_eV": 2.83}, {"molecules": 10, "per_nm2": 5.6, "is": "the full layer", "bonds_to_the_face": {"O–Ti": {"for_each_molecule": 2.0, "mean_Å": 2.05}}, "heights_Å": [4.5, 4.5, 4.5, 4.5, 4.5, 4.5, 4.5, 4.5, 4.5, 4.5], "spacing_Å": 3.5, "hidden_share": 0.87, "widest_opening_Å": 1.7, "charge_e": -0.69, "dipole_e_Å": -0.33, "work_function_eV": 2.81}, {"molecules": 11, "per_nm2": 6.2, "is": "one more than the full layer", "bonds_to_the_face": {"O–Ti": {"for_each_molecule": 1.9, "mean_Å": 2.04}}, "heights_Å": [4.5, 4.5, 4.5, 4.5, 4.5, 4.5, 4.5, 4.5, 4.5, 4.7, 4.8], "spacing_Å": 3.4, "hidden_share": 0.92, "widest_opening_Å": 1.7, "charge_e": -0.67, "dipole_e_Å": -0.66, "work_function_eV": 3.13}]}, "full_layer": {"criterion": "By our own criterion the layer is full once further molecules would each gain over 1.5 eV less than the first, on average. That is, roughly and within bounds of our own, how much more weakly a molecule could bind and still be taken up and stay at 200 °C.", "molecules": 10, "per_nm2": 5.6, "count_by_each_method_among_the_listed_coverages": {"r²SCAN+rVV10": 10, "rev-vdW-DF2": 10, "optB88-vdW": 10, "RPBE": 10}}, "values": [{"quantity": "the energy of adding the first molecule", "eV": {"r²SCAN+rVV10": -2.52, "rev-vdW-DF2": -2.22, "optB88-vdW": -2.38, "RPBE": -1.5}, "agreement": "The slab's 3 methods with dispersion agree on the sign, and span 0.30 eV, or 12% of r²SCAN+rVV10's value. RPBE, without dispersion, has the same sign as r²SCAN+rVV10."}, {"quantity": "the mean energy of adding a molecule, up to the full layer", "eV": {"r²SCAN+rVV10": -2.55, "rev-vdW-DF2": -2.25, "optB88-vdW": -2.47, "RPBE": -1.32}, "agreement": "The slab's 3 methods with dispersion agree on the sign, and span 0.30 eV, or 12% of r²SCAN+rVV10's value. RPBE, without dispersion, has the same sign as r²SCAN+rVV10."}], "notes": ["On a 3×3 mesh of k-points, r²SCAN+rVV10 moves the first molecule's energy by -0.05 eV (2%).", "On a 3×3 mesh of k-points, r²SCAN+rVV10 moves the full layer's mean energy by -0.02 eV (1%)."], "structure": {"about": "The full layer as r²SCAN+rVV10 relaxed it, in Å, without the hydrogens on carbon. The vacuum lies along +z.", "cell_in_the_plane": [[13.36, 0.0], [0.0, 13.36]], "molecules": ["C 1.04 -1.14 16.43; C 0.79 -1.26 14.95; O 0.20 -0.30 14.38; O 1.22 -2.31 14.38", "C -3.27 6.71 16.47; C -3.35 6.68 14.97; O -3.87 7.68 14.39; O -2.85 5.67 14.39", "C 2.24 2.81 16.46; C 2.09 2.71 14.97; O 1.54 3.69 14.39; O 2.56 1.69 14.40", "C 1.39 7.25 16.47; C 1.34 7.34 14.97; O 0.33 6.86 14.39; O 2.34 7.86 14.39", "C 5.15 -0.30 16.44; C 5.27 -0.53 14.96; O 4.30 -1.10 14.38; O 6.33 -0.13 14.39", "C 5.16 6.35 16.43; C 5.28 6.12 14.95; O 4.32 5.54 14.38; O 6.33 6.54 14.38", "C 6.84 9.73 16.45; C 6.74 9.91 14.96; O 5.69 9.49 14.39; O 7.72 10.46 14.38", "C 6.86 3.04 16.43; C 6.74 3.24 14.95; O 5.69 2.81 14.38; O 7.71 3.81 14.37", "C 11.01 10.50 16.43; C 11.24 10.62 14.95; O 10.81 11.66 14.38; O 11.82 9.65 14.38", "C 10.68 2.00 16.47; C 10.69 1.98 14.97; O 9.68 1.48 14.39; O 11.70 2.48 14.39"], "atoms_of_the_face_that_they_are_bonded_to": "Ti 0.00 -0.01 12.36; Ti 2.68 1.36 12.36; Ti 12.02 9.36 12.36; Ti 1.34 10.70 12.37; Ti 4.01 12.04 12.36; Ti 6.68 -0.01 12.37; Ti 9.36 1.32 12.38; Ti 0.01 6.68 12.38; Ti 2.66 8.04 12.38; Ti 5.34 9.36 12.37; Ti 8.01 10.67 12.36; Ti 10.68 12.01 12.37; Ti 12.01 2.67 12.38; Ti 1.33 4.00 12.38; Ti 4.01 5.35 12.35; Ti 6.67 6.67 12.35; Ti 9.34 7.99 12.36; Ti 5.36 2.68 12.35; Ti 8.01 4.00 12.35; Ti 10.69 5.35 12.37"}, "run_times": ["search for a layer's packing with the learned potential PET-MAD and D3(BJ), 11 runs (167 to 237 atoms): 295 to 1,471 s each on 32 vCPUs (AMD EPYC, Intel Xeon).", "r²SCAN+rVV10 relaxation, with the learned potential PET-MAD choosing the steps, 3 runs (160 to 223 atoms): 131 to 274 s each on 16 vCPUs (AMD EPYC).", "r²SCAN+rVV10 single point, with a search for lower electronic states, 13 runs (160 to 237 atoms): 861 to 2,185 s each on 16 vCPUs (AMD EPYC).", "anneals by molecular dynamics, and relaxations with a learned potential, and not DFT, 10 runs (167 to 237 atoms): 96 to 157 s each on one shared H100.", "r²SCAN+rVV10 start of a relaxation, with the learned potential PET-MAD choosing the steps, 48 runs (167 to 237 atoms): 153 to 967 s each on 16 vCPUs (AMD EPYC, Intel Xeon).", "r²SCAN+rVV10 relaxation of a molecule in the DFT code, with the learned potential PET-MAD choosing the steps, 2 runs (2 to 8 atoms): 11 to 28 s each on 8 vCPUs (AMD EPYC).", "r²SCAN+rVV10 single point of a molecule in the DFT code, with a search for lower electronic states, 2 runs (2 to 8 atoms): 20 to 28 s each on 8 vCPUs (AMD EPYC).", "search for a layer's weakest molecule with the learned potential PET-MAD and D3(BJ) (230 atoms): 46 s on 16 vCPUs (AMD EPYC).", "rev-vdW-DF2 single point, with a search for lower electronic states, 11 runs (160 to 237 atoms): 280 to 748 s each on 16 vCPUs (AMD EPYC, Intel Xeon).", "optB88-vdW single point, with a search for lower electronic states, 11 runs (160 to 237 atoms): 388 to 909 s each on 16 vCPUs (AMD EPYC, Intel Xeon).", "RPBE single point, with a search for lower electronic states, 11 runs (160 to 237 atoms): 362 to 1,419 s each on 16 vCPUs (AMD EPYC, Intel Xeon).", "rev-vdW-DF2 single point of a molecule in the DFT code, with a search for lower electronic states, 2 runs (2 to 8 atoms): 15 to 18 s each on 8 vCPUs (AMD EPYC).", "optB88-vdW single point of a molecule in the DFT code, with a search for lower electronic states, 2 runs (2 to 8 atoms): 16 s each on 8 vCPUs (AMD EPYC).", "RPBE single point of a molecule in the DFT code, with a search for lower electronic states, 2 runs (2 to 8 atoms): 9 to 12 s each on 8 vCPUs (AMD EPYC).", "r²SCAN+rVV10 single point, with a search for lower electronic states, 3 runs (160 to 230 atoms): 694 to 1,363 s each on 32 vCPUs (AMD EPYC, Intel Xeon)."]}